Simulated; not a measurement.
{"formula": "CaCuSb", "space_group": "P6_3/mmc", "property": "optical response and colour of a metal", "method": {"name": "r²SCAN", "program": "dft", "known_error": "In our tests on 21 metals, its reflectance near 633 nm missed the measured one by 4 percentage points in the median, but by 19 to 28 in copper, TiN and AuAl₂, and in an earlier test by 38 in VN."}, "notes": ["The spectrum is that of independent particles, without local fields or spin–orbit coupling. The free electrons' damping isn't calculated, but taken as 0.1 eV. The transitions between bands are smeared by 0.1 eV, and their lifetimes, which would smooth peaks and dips, are left out.", "A reflectance is a flat surface's at normal incidence, and the colour is that of its mirror reflection in daylight. They and ε are means over polarisations. The film is free-standing and has that mean ε, and the sunlight is AM1.5G. The sphere is far smaller than the wavelength, and a value for a range is a mean over photon energy.", "r²SCAN puts the filled d bands of Cu too high, so any transitions from them begin too low, in a true metal by some tenths of an eV."], "caution": "Some of these results are doubtful; see the notes after them.", "structure": {"cell": {"a": 4.432, "c": 8.241}, "sites": [["Ca", "2a", 0, 0, 0], ["Cu", "2c", "1/3", "2/3", 0.25], ["Sb", "2d", "1/3", "2/3", 0.75]], "relaxed_in": "r²SCAN", "starting_structure": "a calculated one from the Open Quantum Materials Database"}, "values": {"unscreened_plasma_energy_of_free_electrons_eV": null, "polarisation_of_plasmon_and_onset": "none, as they are those of the mean ε", "lowest_plasmon_eV": null, "interband_onset_eV": 1.42, "reflectance_percent": {"450 nm": 53, "550 nm": 54, "633 nm": 54, "650 nm": 54}, "permittivity_at_633_nm": {"ε1": 23, "ε2": 25}, "interband_ε2": {"0.5 eV": 0.0, "0.75 eV": 0.0, "1 eV": 0.05, "1.25 eV": 0.34, "1.5 eV": 1.6, "2 eV": 25, "3 eV": 11, "5 eV": 6.8}, "colour_CIELAB": {"L*": 79, "a*": -1, "b*": 1, "C*": 2}, "sunlight_absorbed_by_an_opaque_piece_percent": 54, "daylight_through_a_10_nm_film_percent": 16, "width_of_hyperbolic_range_eV": 0.0, "absorption_of_a_small_sphere_in_water_um2_per_um3": {"400 to 700 nm": 13, "700 to 1350 nm": 0.31}, "mean_interband_ε2_from_800_to_2500_nm": 0.33}, "ground_state": {"method": "r²SCAN", "program": "dft", "energy_above_hull_meV_per_atom": 0, "magnetic_order": "none"}, "notes_on_the_results": {"notes": ["In this method it is a semimetal, whose few free carriers depend on how the Fermi level is smeared. Their plasma energy comes out about 0.5 eV (0.6 across c and 0.3 along c), which is too rough to count as a value, and the plasmon gets none either.", "Up to 8 eV, the mean ε₂ of the transitions between bands has local peaks of 27 at 2.4 eV, 11 at 4.0 eV and 7.6 at 6.0 eV. It first reaches 1 at 1.42 eV.", "At 633 nm, depending on the polarisation, it reflects 52% across c and 58% along c, a contrast of 6 points.", "Between 0.5 and 5 eV, a small sphere of it in water absorbs with its most prominent peak at 3.20 eV, where its cross-section for each volume is 34 μm² per μm³ and ε is −1.1 + 9.0i for the polarisation that absorbs most. By 5 eV that cross-section has risen further, to 63. The sphere's plasmon needs ε₁ near −3.5 and a small ε₂.", "From 4.22 eV to 6.20 eV, ε₁ is negative for one polarisation and positive for another, and that is the widest of several such stretches. But to count as hyperbolic it has to be larger in size than ε₂ in both, and no such range is 0.05 eV wide. Within that stretch it comes nearest at 5.27 eV, where ε is −2.8 + 6.0i across c and 1.9 + 4.0i along c.", "The remaining notes are on the crystal's structure and ground state.", "The crystal's relaxation began in space group Pnma with 12 atoms in the primitive cell, and ended within 0.03 Å of the higher symmetry of space group P6_3/mmc.", "The ground state's bands, in r²SCAN, touch or overlap only slightly, and that functional can close a real gap.", "Spin–orbit coupling takes the ground state's density of states at the Fermi level from 0.02 to 0.06 per eV per atom."]}, "run_times": {"this_property": ["r²SCAN single point with independent-particle optics (6 atoms, 600 k-points, 94 bands, k·p interpolation between the k-points): 56 s on 4 vCPUs (Intel Xeon)."]}}